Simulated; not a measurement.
{"property": "adsorption energy", "adsorbate": "SiCl4", "adsorbate_name": "silicon tetrachloride", "adsorbate_formula": "Cl4Si", "surface": "a free monolayer of MoSe₂", "series": ["Adsorption of the chlorosilanes on a free monolayer of MoSe₂, changing the number of Cl", "Adsorption of the compounds MCl4 on a free monolayer of MoSe₂, changing the central atom M", "Adsorption of SiCl4 on layered materials, changing the material"], "definition": "The energy of the slab with one adsorbate, less those of the relaxed clean slab and the free adsorbate, so that a negative one means binding. It has no zero-point, thermal or spin–orbit term.", "method": "Plane-wave PAW DFT, with a dipole correction and Gaussian smearing of 0.01 eV, extrapolated to none. r²SCAN+rVV10 relaxed the slabs at a cutoff of 570 eV with a shifted 2×2 mesh. rev-vdW-DF2, RPBE-D3, HSE06-D3 and ωB97M-V are self-consistent single points on those structures, at 510 eV (570 for ωB97M-V). D3 is the dftd3 library's, with zero damping for RPBE and Becke–Johnson damping for HSE06. The free adsorbate is in a box, at Γ. The DFT code's cutoffs are the middle of a smooth edge, and its single points have its search for lower electronic states. The slab's runs have no spin, and that with the adsorbate was tested for a magnetic state.", "slab": "The sheet has the bulk crystal's lattice, and one atom is held so that it can't drift. Its cell has 32 Se and 16 Mo, and one adsorbate on one side, which is 0.66 per nm².", "search": "The learned potential PET-MAD with D3 and another learned potential proposed poses from 208 starts and 48 further moves. DFT took a few steps in 10 trials, and went on to relax 4. The search was for the whole molecule, and didn't look for its reactions, whose products may lie much lower. Starts were put in contact, so a barrier may lie between the gas and a structure here.", "known_errors": "Against 9 measured energies of hydrocarbons, N₂ and CO on graphite or graphene, r²SCAN+rVV10 passed our check. It missed them by 0.01 eV on average (3% of their mean), and changes between like cases by 0.02 eV (7%). The other methods' errors in the energies were 6% in rev-vdW-DF2 and 6% in RPBE-D3. None of those adsorbates had Cl or Si, so this case counts as unchecked. In 76 adsorptions of molecules on silicon and, less often, its oxide and nitride, mostly weak ones, the mean differences from our values corrected to CCSD(T) were 8% (0.05 eV) for r²SCAN+rVV10, 10% for rev-vdW-DF2, 12% for ωB97M-V, 15% for RPBE-D3 and 17% for HSE06-D3. In 70 random cases, two searches that were at least as thorough as this one differed by over 0.05 eV in five (by up to 1.2 eV, or about 50%), and in a sixth only one of them found a minimum with the molecule whole. So a lower structure is missed in a few per cent or more. In 25 cases, 1.3 to 2 times the area moved the energy by 0.02 eV on average (1%), and 0.19 at most. In 27 cases on nine crystalline faces, a slab half as thick again moved it by 0.01 eV on average (1%) and 0.08 at most, but on rutile TiO₂(110) the thickness moved it by up to 0.3 eV (12%).", "adsorption_energy_eV": {"r²SCAN+rVV10": -0.38, "rev-vdW-DF2": -0.35, "RPBE-D3": -0.44, "HSE06-D3": -0.64, "ωB97M-V": -0.47}, "agreement": "The 5 functionals agree on the sign. They span 0.29 eV, or 76% of r²SCAN+rVV10's value.", "in_r²SCAN+rVV10": {"geometry": {"about": "A bond here is a distance within 0.4 Å of the sum of two covalent radii, or 0.3 Å with H.", "binding": "No atom of it is within bonding distance of the surface, and it has no ordinary hydrogen bond.", "pair_that_comes_nearest_to_a_bond_ang": {"adsorbate Cl to surface Se": 3.83}, "height_of_its_lowest_Cl_over_the_outermost_Se_ang": 3.33, "its_most_changed_bonds_free_and_adsorbed_ang": {"Si–Cl": [[2.022, 2.024], [2.022, 2.024], [2.022, 2.024], [2.022, 2.021]]}, "largest_move_in_the_slab_but_for_H_ang": {"Se": 0.0}, "shortest_distance_to_its_periodic_images_ang": 9.92}, "parts_of_the_energy_eV": {"straining_the_slab": 0.0, "straining_the_adsorbate": 0.0, "joining_the_two_in_those_shapes": -0.38}, "rVV10's_term_within_the_whole_eV": -0.3, "bader_charges_e": {"net_on_the_adsorbate's_atoms": -0.01}, "dipole_of_the_free_adsorbate_debye": 0.0, "shift_of_the_vacuum_level_on_adsorption_eV": -0.05, "vibrations": {"about": "Harmonic and unscaled. The slab is fixed. Modes against the surface are rough, and those under 100 cm⁻¹ aren't listed.", "free_per_cm": [614, 611, 611, 416, 218, 218, 218, 145, 145], "adsorbed_per_cm": [614, 603, 603, 414, 218, 218, 217, 147, 147], "change_of_zero_point_energy_on_adsorption_eV": 0.01}, "structure": {"about": "In Å, from the slab's nearest atom, with z along the outward normal.", "cell_ang": [[13.222, 0.0, 0.0], [-6.611, 11.45, 0.0], [0.0, 0.0, 24.0]], "adsorbate": ["Si -0.01 -3.80 4.01", "Cl -0.01 -1.89 3.33", "Cl -0.01 -3.79 6.03", "Cl -1.66 -4.76 3.34", "Cl 1.64 -4.76 3.34"], "nearest_atoms_of_the_slab": ["Se 0.00 0.00 0.00", "Se -1.65 -2.86 0.00", "Se 1.65 -2.86 0.00", "Se -3.31 -5.73 0.00", "Se 0.00 -5.73 0.00", "Se 3.31 -5.73 0.00", "Mo 0.00 -1.91 -1.66", "Mo -1.65 -4.77 -1.66", "Mo 1.65 -4.77 -1.66", "Se -3.31 0.00 0.00"]}}, "orbital_levels_from_the_vacuum_eV": {"about": "A thin slab's edges differ from a thick crystal's, and may be those of either face. An empty level within 1.2 eV of the vacuum is left out.", "r²SCAN+rVV10": {"clean_slab_over_the_whole_zone": {"highest_filled": -5.58, "lowest_empty": -4.02}, "free_adsorbate": {"highest_filled": -8.47, "lowest_empty": -1.39}, "with_the_adsorbate_on_the_mesh": {"highest_filled": -5.57, "lowest_empty": -3.92, "shares_of_those_on_the_adsorbate": [0.0, 0.0]}}, "HSE06": {"clean_slab_over_the_whole_zone": {"highest_filled": -5.73, "lowest_empty": -3.82}, "free_adsorbate": {"highest_filled": -9.15, "lowest_empty": -1.26}, "with_the_adsorbate_on_the_mesh": {"highest_filled": -5.74, "lowest_empty": -3.73, "shares_of_those_on_the_adsorbate": [0.0, 0.0]}}}, "runs_below": "They are those on the slab with its adsorbate, and any that ran out of memory. The references' had like inputs, and are left out with their warnings. The first steps were stopped after six on purpose, which the DFT code can call a failure.", "run_times": ["relaxations with a learned potential, and not DFT (53 atoms): 15 s on one shared H100.", "search for poses with the learned potential PET-MAD-S 1.6.0 and D3 (53 atoms): 384 s on 16 vCPUs (AMD EPYC).", "r²SCAN+rVV10 first steps from several poses in the DFT code, 3 runs (53 atoms): 265 to 1,292 s each on 8 vCPUs (AMD EPYC, Intel Xeon).", "r²SCAN+rVV10 relaxation, 2 runs (53 atoms): 55 to 96 s each on 8 vCPUs (AMD EPYC).", "r²SCAN+rVV10 forces at displaced structures, for vibrations, in the DFT code (53 atoms): 3,465 s on 8 vCPUs (AMD EPYC).", "r²SCAN+rVV10 single point, 2 runs (53 atoms): 582 to 642 s each on 16 vCPUs (AMD EPYC).", "rev-vdW-DF2 and RPBE single points (53 atoms): 104 s on 8 vCPUs (AMD EPYC).", "HSE06 single point (53 atoms): 19 s on one H200.", "ωB97M-V single point (53 atoms): 60 s on one H200."]}